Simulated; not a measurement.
{"formula": "LaAu3In4", "space_group": "P4/mmm", "property": "orbital make-up of the electronic states", "method": {"name": "r²SCAN, with Löwdin's projections of the states", "program": "our DFT code", "known_error": "In our tests on 61 crystals, our DFT code and VASP agreed within 0.05 eV on a centre and 1 point on a share nine times in ten, but another choice of orbitals often changes a share by 10 to 60% of itself, and typically moves a centre by 0.1 eV, or by 0.3 for an early metal's d and 0.7 for a metal's p."}, "notes": ["Our DFT code projects the states on free atoms' orbitals, made orthogonal by Löwdin's method, and our own script averages over energy, so counts and shares are approximate.", "A shell's centre is the mean energy of the middle 80% of its filled states, over all its element's atoms, and its marks are the means around their 10% and 90% points. Its count includes its share of the bonds, so a formally empty shell has one too.", "Energies are from the Fermi level, and states are counted down to −12 eV, or −17 for La 5d, In 5s and In 5p. A shell may have gaps between its marks, so its centre is a mean and needn't be a level. Weight in a distant band can pull a mark far out, and the centre too.", "Densities of states are of both spins, and are converged to about 5%, except beside narrow peaks and in dips. Those at the Fermi level are averaged over about 0.1 eV, so beside a steep edge they take in its tail.", "The rest of the states lies in shells that aren't named, such as most elements' outer s, or in no orbital, as between the atoms. Most metals' empty p shells aren't projected on, so their neighbours' counts and shares take in part of that weight.", "The d shell of La is wide enough to take in part of the neighbours' states, so its weight in the filled states and at the Fermi level can be too high.", "The f shell of La is empty in the free atom, so its count is mixed in from other states, and its weight in the filled states and at the Fermi level depends much on the projection.", "These states are calculated without spin–orbit coupling, which would split Au 5d and In 5p."], "structure": {"cell": {"a": 4.527, "c": 9.305}, "sites": [["La", "1a", 0, 0, 0], ["Au", "1b", 0, 0, 0.5], ["Au", "2h", 0.5, 0.5, 0.1437], ["In", "4i", 0, 0.5, 0.3191]], "relaxed_in": "r²SCAN", "starting_structure": "a calculated one from the Alexandria database"}, "values": {"filled_shells": {"La 5d": {"electrons_per_atom": 2.0, "centre_eV": -2.32, "lower_mark_eV": -6.1, "upper_mark_eV": -0.3}, "La 4f": {"electrons_per_atom": 0.2, "centre_eV": -1.5, "lower_mark_eV": -5.0, "upper_mark_eV": -0.1}, "Au 5d": {"electrons_per_atom": 9.6, "centre_eV": -5.1, "lower_mark_eV": -6.1, "upper_mark_eV": -3.8}, "In 5s": {"electrons_per_atom": 1.2, "centre_eV": -5.77, "lower_mark_eV": -8.9, "upper_mark_eV": -1.5}, "In 5p": {"electrons_per_atom": 2.1, "centre_eV": -3.43, "lower_mark_eV": -7.6, "upper_mark_eV": -0.5}}, "states_at_the_fermi_level_per_eV_per_atom": 0.42, "mean_states_per_eV_per_atom_in_ranges_from_the_fermi_level": {"−1.5 to 0 eV": 0.45, "−0.3 to 0 eV": 0.42, "0 to 0.3 eV": 0.4, "0 to 1.5 eV": 0.55}, "shares_at_the_fermi_level_percent": {"In 5p": 45, "La 5d": 23, "Au 5d": 7, "In 5s": 6, "La 4f": 5, "the rest": 14}, "states_at_the_fermi_level_per_eV_per_atom_of_its_element": {"La 5d": 0.78, "La 4f": 0.16, "Au 5d": 0.076, "In 5s": 0.051, "In 5p": 0.38}}, "ground_state": {"method": "r²SCAN", "program": "our DFT code", "energy_above_hull_meV_per_atom": 2, "magnetic_order": "none"}, "notes_on_the_results": {"notes": ["Within 1.5 eV of the Fermi level the density of states, per eV and atom and averaged over about 0.1 eV, is highest (4.33) at the upper end of that range. Within 1.5 eV of the Fermi level it is lowest (0.29) at +1.05 eV."]}, "run_times": {"this_property": ["Our DFT code, r²SCAN single point with density of states (8 atoms, 256 k-points, 1,575-point k-mesh for the density of states): 15 s on 16 vCPUs (AMD EPYC)."]}}